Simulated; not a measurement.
{"series": "The ions of CrOₙ(OH), in the gas", "what_changes": "the number of O ligands, n", "about": "These values are gathered from the members' own records, and the series may have further members that aren't given here. A pair of members is compared in the methods that have both. The methods disagree on it if two put it in opposite orders, each by more than any stated margin, and it's otherwise too close to tell if one is within that margin. Signs are counted likewise. A percentage is null where the mean size is within the margin. Agreement between methods doesn't show that they're right.", "quantities": [{"quantity": "the vertical ionisation energy, in eV", "methods_and_checks": ["Single points in PySCF, in a triple-zeta basis with diffuse functions (quadruple zeta for CCSD(T)), on ωB97X-D3(BJ) structures, with a shared spin–orbit shift and, unless the value is vertical, zero-point energy. A member may never have been made. The check that follows covers only the members that are marked as within it. On 24 measured vertical ionisation energies of transition metals' compounds (d⁰ and d¹⁰ halides and oxides, metallocenes and two carbonyls), ωB97M-V is off by a mean of 0.22 eV (2.3%), which passes the limit of 5% that was set beforehand, as do its trends."], "members": [{"member": "Cr(OH)", "ωB97M-V": 7.59, "PBE0-D3(BJ)": 7.76, "r²SCAN-D4": 7.94, "B2GP-PLYP-D3(BJ)": 7.56, "CCSD(T)": 7.65}, {"member": "CrO(OH)", "note": "The double hybrid lies 0.77 eV outside the other functionals' range for this value. Either side may be wrong, as where one determinant describes a species badly. In ωB97M-V, CrO(OH)⁺ at the neutral's structure is a mixture of spins (⟨S²⟩ is 2.17, against 2.00 for a pure triplet), and no energy is corrected for that.", "ωB97M-V": 8.94, "PBE0-D3(BJ)": 8.93, "r²SCAN-D4": 8.8, "B2GP-PLYP-D3(BJ)": 9.7, "CCSD(T)": 8.89}, {"member": "CrO2(OH)", "note": "ωB97M-V is 0.75 eV from CCSD(T) for this value, so the main value is unsure. CCSD(T) is unsure, since its triples move it by 0.99 eV for this value. Its own record has more doubts.", "ωB97M-V": 10.79, "PBE0-D3(BJ)": 10.73, "r²SCAN-D4": 10.28, "B2GP-PLYP-D3(BJ)": 7.26, "CCSD(T)": 10.05}], "agreement": {"margin": 0.05, "all methods": {"on_each_member's_sign": {"agree": 3, "disagree": 0}, "on_each_pair's_order": {"agree": 1, "disagree": 2}}, "PBE0-D3(BJ) against ωB97M-V": {"on_each_member's_sign": {"agree": 3, "disagree": 0}, "on_each_pair's_order": {"agree": 3, "disagree": 0}, "mean_difference": 0.0333, "mean_absolute_difference_as_percent_of_the_mean_size": 0.9, "mean_absolute_difference_in_changes_between_members_as_percent_of_their_mean_size": 7.2}, "r²SCAN-D4 against ωB97M-V": {"on_each_member's_sign": {"agree": 3, "disagree": 0}, "on_each_pair's_order": {"agree": 3, "disagree": 0}, "mean_difference": -0.1, "mean_absolute_difference_as_percent_of_the_mean_size": 3.7, "mean_absolute_difference_in_changes_between_members_as_percent_of_their_mean_size": 26.9}, "B2GP-PLYP-D3(BJ) against ωB97M-V": {"on_each_member's_sign": {"agree": 3, "disagree": 0}, "on_each_pair's_order": {"agree": 1, "disagree": 2}, "mean_difference": -0.933, "mean_absolute_difference_as_percent_of_the_mean_size": 15.8, "mean_absolute_difference_in_changes_between_members_as_percent_of_their_mean_size": 134.1}, "CCSD(T) against ωB97M-V": {"on_each_member's_sign": {"agree": 3, "disagree": 0}, "on_each_pair's_order": {"agree": 3, "disagree": 0}, "mean_difference": -0.243, "mean_absolute_difference_as_percent_of_the_mean_size": 3.1, "mean_absolute_difference_in_changes_between_members_as_percent_of_their_mean_size": 25.0}}}, {"quantity": "the adiabatic ionisation energy, in eV", "methods_and_checks": ["Single points in PySCF, in a triple-zeta basis with diffuse functions (quadruple zeta for CCSD(T)), on ωB97X-D3(BJ) structures, with a shared spin–orbit shift and, unless the value is vertical, zero-point energy. A member may never have been made. Each ion has the lowest form that any start reached. Other isomers weren't searched for, and may lie lower. The check that follows covers only the members that are marked as within it. On 23 measured adiabatic ionisation energies of transition metals' compounds (small oxides, carbonyls, Cp compounds and three monofluorides), ωB97M-V is off by a mean of 0.22 eV (2.9%), which passes the limit of 5% that was set beforehand, as do its trends."], "members": [{"member": "Cr(OH)", "ωB97M-V": 7.49, "PBE0-D3(BJ)": 7.66, "r²SCAN-D4": 7.84, "B2GP-PLYP-D3(BJ)": 7.47, "CCSD(T)": 7.55}, {"member": "CrO(OH)", "note": "In the reference determinant of CCSD(T), CrO(OH)⁺ is a mixture of spins (⟨S²⟩ is 2.19, against 2.00 for a pure triplet), which makes CCSD(T) and B2GP-PLYP-D3(BJ) less sure.", "ωB97M-V": 8.75, "PBE0-D3(BJ)": 8.77, "r²SCAN-D4": 8.73, "B2GP-PLYP-D3(BJ)": 8.6, "CCSD(T)": 8.66}, {"member": "CrO2(OH)", "note": "ωB97M-V is 0.60 eV from CCSD(T) for this value, so the main value is unsure. CCSD(T) is unsure, since its triples move it by 0.83 eV for this value. Its own record has more doubts.", "ωB97M-V": 10.44, "PBE0-D3(BJ)": 10.36, "r²SCAN-D4": 9.99, "B2GP-PLYP-D3(BJ)": 7.15, "CCSD(T)": 9.84}], "agreement": {"margin": 0.05, "all methods": {"on_each_member's_sign": {"agree": 3, "disagree": 0}, "on_each_pair's_order": {"agree": 1, "disagree": 2}}, "PBE0-D3(BJ) against ωB97M-V": {"on_each_member's_sign": {"agree": 3, "disagree": 0}, "on_each_pair's_order": {"agree": 3, "disagree": 0}, "mean_difference": 0.0367, "mean_absolute_difference_as_percent_of_the_mean_size": 1.0, "mean_absolute_difference_in_changes_between_members_as_percent_of_their_mean_size": 8.5}, "r²SCAN-D4 against ωB97M-V": {"on_each_member's_sign": {"agree": 3, "disagree": 0}, "on_each_pair's_order": {"agree": 3, "disagree": 0}, "mean_difference": -0.04, "mean_absolute_difference_as_percent_of_the_mean_size": 3.1, "mean_absolute_difference_in_changes_between_members_as_percent_of_their_mean_size": 27.1}, "B2GP-PLYP-D3(BJ) against ωB97M-V": {"on_each_member's_sign": {"agree": 3, "disagree": 0}, "on_each_pair's_order": {"agree": 1, "disagree": 2}, "mean_difference": -1.15, "mean_absolute_difference_as_percent_of_the_mean_size": 13.0, "mean_absolute_difference_in_changes_between_members_as_percent_of_their_mean_size": 110.8}, "CCSD(T) against ωB97M-V": {"on_each_member's_sign": {"agree": 3, "disagree": 0}, "on_each_pair's_order": {"agree": 3, "disagree": 0}, "mean_difference": -0.21, "mean_absolute_difference_as_percent_of_the_mean_size": 2.8, "mean_absolute_difference_in_changes_between_members_as_percent_of_their_mean_size": 22.4}}}, {"quantity": "the adiabatic electron affinity, in eV", "methods_and_checks": ["Single points in PySCF, in a triple-zeta basis with diffuse functions (quadruple zeta for CCSD(T)), on ωB97X-D3(BJ) structures, with a shared spin–orbit shift and, unless the value is vertical, zero-point energy. A member may never have been made. Each ion has the lowest form that any start reached. Other isomers weren't searched for, and may lie lower. The check that follows covers only the members that are marked as within it. On 36 measured adiabatic electron affinities of transition metals' compounds (mostly oxides and carbonyls, with only two halides), ωB97M-V is off by a mean of 0.20 eV (9.8%), which passes the limit of 12% that was set beforehand, as do its trends."], "members": [{"member": "Cr(OH)", "ωB97M-V": 0.75, "PBE0-D3(BJ)": 0.57, "r²SCAN-D4": 0.52, "B2GP-PLYP-D3(BJ)": 0.7, "CCSD(T)": 0.81}, {"member": "CrO(OH)", "ωB97M-V": 1.19, "PBE0-D3(BJ)": 1.18, "r²SCAN-D4": 1.08, "B2GP-PLYP-D3(BJ)": 1.11, "CCSD(T)": 1.04}, {"member": "CrO2(OH)", "note": "The double hybrid lies 1.09 eV outside the other functionals' range for this value. Either side may be wrong, as where one determinant describes a species badly. In B2GP-PLYP-D3(BJ) the adiabatic affinity is above the vertical detachment energy, by up to 1.69 eV in electronic energy, which a method's own lowest structures and states couldn't give. These are single points on ωB97X-D3(BJ)'s, so at least one of the two values is poor there. Its own record has more doubts.", "ωB97M-V": 2.79, "PBE0-D3(BJ)": 2.68, "r²SCAN-D4": 2.29, "B2GP-PLYP-D3(BJ)": 3.88, "CCSD(T)": 2.53}], "agreement": {"margin": 0.05, "all methods": {"on_each_member's_sign": {"agree": 3, "disagree": 0}, "on_each_pair's_order": {"agree": 3, "disagree": 0}}, "PBE0-D3(BJ) against ωB97M-V": {"on_each_member's_sign": {"agree": 3, "disagree": 0}, "on_each_pair's_order": {"agree": 3, "disagree": 0}, "mean_difference": -0.1, "mean_absolute_difference_as_percent_of_the_mean_size": 6.3, "mean_absolute_difference_in_changes_between_members_as_percent_of_their_mean_size": 8.3}, "r²SCAN-D4 against ωB97M-V": {"on_each_member's_sign": {"agree": 3, "disagree": 0}, "on_each_pair's_order": {"agree": 3, "disagree": 0}, "mean_difference": -0.28, "mean_absolute_difference_as_percent_of_the_mean_size": 17.8, "mean_absolute_difference_in_changes_between_members_as_percent_of_their_mean_size": 19.1}, "B2GP-PLYP-D3(BJ) against ωB97M-V": {"on_each_member's_sign": {"agree": 3, "disagree": 0}, "on_each_pair's_order": {"agree": 3, "disagree": 0}, "mean_difference": 0.32, "mean_absolute_difference_as_percent_of_the_mean_size": 25.8, "mean_absolute_difference_in_changes_between_members_as_percent_of_their_mean_size": 57.4}, "CCSD(T) against ωB97M-V": {"on_each_member's_sign": {"agree": 3, "disagree": 0}, "on_each_pair's_order": {"agree": 3, "disagree": 0}, "mean_difference": -0.117, "mean_absolute_difference_as_percent_of_the_mean_size": 9.9, "mean_absolute_difference_in_changes_between_members_as_percent_of_their_mean_size": 15.7}}}, {"quantity": "the peak of the total cross section for ionisation by electrons, in Å²", "methods_and_checks": ["The binary-encounter-Bethe (BEB) model, on PySCF's Hartree–Fock orbitals with its threshold moved to DFT's ionisation energy, or on G₀W₀'s levels from ωB97X-D3(BJ). Both have core potentials beyond Ne. On 1 measured peak cross section of a transition metal's compound, BEB on Hartree–Fock's levels is off by 0.30 Å² (2.0%), but that is too few to judge."], "members": [{"member": "Cr(OH)", "BEB on Hartree–Fock's levels": 5.6, "BEB on G₀W₀'s levels": 7.07}, {"member": "CrO(OH)", "BEB on Hartree–Fock's levels": 6.22, "BEB on G₀W₀'s levels": 7.5}, {"member": "CrO2(OH)", "note": "In the reference determinant of CCSD(T), CrO2(OH) is a mixture of spins (⟨S²⟩ is 1.05, against 0.75 for a pure doublet), which makes CCSD(T) and B2GP-PLYP-D3(BJ) less sure.", "BEB on Hartree–Fock's levels": 6.99, "BEB on G₀W₀'s levels": 8.36}], "agreement": {"BEB on G₀W₀'s levels against BEB on Hartree–Fock's levels": {"on_each_member's_sign": {"agree": 3, "disagree": 0}, "on_each_pair's_order": {"agree": 3, "disagree": 0}, "mean_difference": 1.37, "mean_absolute_difference_as_percent_of_the_mean_size": 21.9, "mean_absolute_difference_in_changes_between_members_as_percent_of_their_mean_size": 13.7}}}, {"quantity": "the mean static electronic polarisability, in Å³", "methods_and_checks": ["ωB97M-V without its VV10 term, in PySCF, with all electrons in x2c-TZVPPall and diffuse functions. The polarisability is the electronic part alone, from the dipole in small static fields. The check that follows covers only the members that are marked as within it. On 16 measured polarisabilities (of hydrides, halides, three metallocenes and OsO4), ωB97M-V is off by a mean of 0.31 Å³ (3.6%), which passes the limit of 6% that was set beforehand, as do its trends."], "members": [{"member": "Cr(OH)", "ωB97M-V": 8.81}, {"member": "CrO(OH)", "ωB97M-V": 6.24}, {"member": "CrO2(OH)", "note": "In the reference determinant of CCSD(T), CrO2(OH) is a mixture of spins (⟨S²⟩ is 1.05, against 0.75 for a pure doublet), which makes CCSD(T) and B2GP-PLYP-D3(BJ) less sure.", "ωB97M-V": 6.22}]}]}